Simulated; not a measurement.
{"formula": "KTlHg2Cl8", "space_group": "P-1", "property": "Bader charges", "method": {"name": "r²SCAN+rVV10, with Bader's analysis of the density", "program": "our DFT code", "known_error": "In our tests on over 100 crystals, our DFT code's and VASP's mean charges of an element differed by 0.01 e in the median, and by about 0.3 e at most, in perchlorates, where our DFT code's match a calculation with all the electrons."}, "notes": ["Sites are numbered by element in the order of the structure's list, and are given only where an element's atoms differ by 0.05 e or more.", "A Bader charge is not an oxidation state: in a salt it's usually smaller, and in an alloy it also counts how the atoms share the space.", "Our own script averages the atoms' charges, and gives any maximum of the density on a bond between two like atoms of a non-metal or metalloid to those atoms.", "The values leave out spin–orbit coupling.", "The remaining notes are on the crystal's structure and ground state.", "The gap of a halide in r²SCAN+rVV10 is typically 25 to 35% too narrow, by our tests."], "values": {"mean_charges_e": {"K": 0.87, "Tl": 1.38, "Hg": 0.92, "Cl": -0.51}, "charges_of_unlike_sites_e": {"Cl1": -0.54, "Cl2": -0.45, "Cl3": -0.58, "Cl4": -0.47}, "mean_basin_volumes_Å3": {"K": 21.6, "Tl": 18.3, "Hg": 23.2, "Cl": 31.4}}, "structure": {"cell": {"a": 6.428, "b": 6.591, "c": 8.413, "alpha": 83.89, "beta": 73.73, "gamma": 90.05}, "sites": [["K", "1a", 0, 0, 0], ["Tl", "1b", 0, 0, 0.5], ["Hg", "2i", 0.4664, 0.4986, 0.2507], ["Cl", "2i", 0.211, 0.8279, 0.6779], ["Cl", "2i", 0.2343, 0.359, 0.5086], ["Cl", "2i", 0.2892, 0.8967, 0.2384], ["Cl", "2i", 0.2502, 0.4079, 0.9924]], "relaxed_in": "r²SCAN+rVV10", "starting_structure": "a calculated one from the Alexandria database"}, "ground_state": {"method": "r²SCAN+rVV10", "program": "our DFT code", "energy_above_hull_meV_per_atom": 40, "magnetic_order": "none"}, "run_times": {"this_property": ["Our DFT code, r²SCAN+rVV10 single point with Bader charges (12 atoms, 120 k-points): 20 s on 16 vCPUs (Intel Xeon)."]}}